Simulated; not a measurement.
{"formula": "ErAgSi", "space_group": "P-62m", "property": "band gap", "method": {"name": "HSE06, without phonons or spin–orbit coupling", "program": "our DFT code", "known_error": "In our tests HSE06 closed several narrow gaps, of up to 0.3 eV, and an optical one of 0.75 eV. A zero can also be false where the real crystal has a lower symmetry."}, "notes": ["The remaining notes are on the crystal's structure and ground state.", "Er is calculated as trivalent, with its 4f electrons held in the core, so their moment and levels are left out. Its PAW file is pslibrary's, regenerated with an added f projector that was set by agreement with VASP."], "caution": "The crystal's structure or ground state is in some doubt; see the notes after the results.", "structure": {"cell": {"a": 6.975, "c": 4.144}, "sites": [["Er", "3f", 0.4179, 0, 0], ["Ag", "3g", 0.7489, 0, 0.5], ["Si", "1a", 0, 0, 0], ["Si", "2d", "1/3", "2/3", 0.5]], "relaxed_in": "r²SCAN", "starting_structure": "a calculated one from the Materials Project"}, "values": {"band_gap_eV": 0.0}, "ground_state": {"method": "r²SCAN", "program": "our DFT code", "energy_above_hull_meV_per_atom": 0, "band_gap_eV": 0.0, "magnetic_order_without_4f_moments": "none"}, "notes_on_the_results": {"notes": ["The valence and conduction bands overlap, by at least 0.29 eV.", "The remaining notes are on the crystal's structure and ground state.", "Learned potentials relaxed some other structures of this formula and put them higher, and DFT didn't calculate them, so one may still be lower."]}, "run_times": {"this_property": ["Our DFT code, HSE06 single point with band energies (9 atoms, 112 k-points, bands at 5 k-points): 2.2 min on 16 vCPUs (AMD EPYC)."]}}